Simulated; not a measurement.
{"property": "formation energy and charge levels of a defect in a 2D semiconductor or insulator", "host": "monolayer MoS₂ (2H)", "formula": "MoS2", "defect": "Sc on a site of Mo beside a vacancy on a site of S", "symbol": "Sc_Mo–v_S", "series": ["Atoms on a site of Mo, beside a vacancy on a site of S, in monolayer MoS₂, with what is put in changing", "Monolayers with Sc on the site of a cation beside a vacancy on the site of an anion, with the host changing"], "method": "Plane-wave PAW DFT in our DFT code, on a free-standing monolayer that repeats only in its plane, with no symmetry and no vibrations. r²SCAN+rVV10 made 70 rough relaxations in a cell of 48 sites at one k-point, from different sites, remade bonds, random moves and net spins, and from the lowest neutral shapes among 120 relaxations in a learned potential. The search had no starts from the learned potential PET-MAD. In 3,051 other cases its starts gave a neutral form over 0.1 eV (4% of a typical gap) below the other first starts' in 1.0%, and such a form of another defect in 2.4%. That test covered only neutral states. r²SCAN+rVV10 relaxed the lowest few at each charge in the main cell of 108 sites at Γ, and HSE06, which has no dispersion here, relaxed the lowest few of those, and each charge's shape at the next. r²SCAN+rVV10 also tried HSE06's lowest. rev-vdW-DF2 relaxed only r²SCAN+rVV10's lowest, or failing that HSE06's. Each of these three functionals has its own lattice, which is held. Forces were brought under 0.025 eV/Å. The charges from −2 to +2 were tried. The screened hybrid is a single point on HSE06's structure. It is r²SCAN with a share of exact exchange that follows the sheet's calculated screening, from 6% at short range to 100% at long range. Spin–orbit coupling is only in the values that name it, which are single points with any moment along the normal. Each listed charge's lowest state in the main cell was tested by our DFT code's search for lower electronic states. A charged cell is corrected to a lone defect by our own form of the dielectric-slab correction (after Komsa and others, Phys. Rev. X 4, 031044), with r²SCAN+rVV10's static polarisabilities and the far atoms' potentials.", "lab_check_and_known_error": "This kind missed its lab check for levels, sites and ionisation energies, and passed it for the type of doping. The levels were measured by tunnelling in Mo and W dichalcogenides on substrates, while these sheets are free, and are themselves uncertain by 0.1 to 0.35 eV. With spin–orbit shifts added, HSE06's one-electron levels missed 21 measured depths by 0.30 eV on average (14% of the gap, against a mark of 10%), mostly by being shallower, and ordered 87% of clearly different pairs rightly. Its charge transition levels missed 12 by 0.29 eV (15%), the screened hybrid's by 0.27 (14%), and both ordered only 55% rightly. HSE06 had the measured type of doping in 24 of 26 cases, and the site, shape or spin in 10 of 14, some of them measured on thicker crystals, and two hosts' ionisation energies missed by 3% on average. Before doubtful measurements were set aside those were 25 of 29, 10 of 15 and, for three hosts, 6%. No formation energy was checked against a measurement. In r²SCAN+rVV10, and mostly in Mo and W dichalcogenides, a cell about twice as large moved formation energies and levels by 0.02 eV on average (under 1% of the mean energy or gap), though a shallow carrier's can move by 0.2. In that functional VASP repeated 49 formation energies to 0.02 eV on average (0.7% of their mean size), and 99 levels to under 0.01 eV (0.3% of the gap). In 59 cases from across this kind, a search with three times the starts found an HSE06 state that was over 0.1 eV lower (4% of a typical gap) at 10 of 195 charges, by up to 0.85 eV, though at none in a Mo or W dichalcogenide.", "definitions": "A defect counts as named while its guests stay near their sites and no other atom leaves its own by most of a bond. Other defects of the same atoms, such as swaps, weren't searched in full. Charge transition levels are thermodynamic, between the lowest shapes and spins found at each charge, and include the weakly screened energy of charging a sheet in vacuum. Of the band gaps, only the screened hybrid's and G₀W₀'s have that energy too, so a level just beyond another method's edge (a negative depth) can be inside a free sheet's gap. The screened hybrid's depths can be a few tenths of an eV too large, as its gap is mostly wider than G₀W₀'s and lacks spin–orbit coupling. A substrate or a dielectric would narrow the gap, and make donors and acceptors shallower. A carrier spreads over the cell if its mean weight on the outer half of the atoms is over 60% of that on all. A charge that is only such a carrier isn't counted, and a method that doesn't hold a charge has no value for its levels. A defect that is positive at mid-gap acts as a donor, and one that is negative as an acceptor, while a neutral one may still be a deep trap. There two charges are given where a level lies within 0.1 eV, and a neutral defect's spread carrier counts as given up. The screening length is 2π times the in-plane polarisability. One-electron levels are Kohn–Sham eigenvalues above that method's valence band, aligned by the far atoms with no charge correction. They're among the ten bands on either side of the last filled one, less those that spread over the cell. Without spin or spin–orbit coupling each holds two electrons. HSE06's solid reservoirs have r²SCAN+rVV10's cells, which are scaled to its own minimum unless they hold layers, chains or molecules. In a limit that is rich in one of the host's elements, the monolayer sets the other's, and no further compound is considered. A method in which the monolayer is unstable against its elements has no such limits. Heights count from the bent sheet, and nearest atoms are in Å from the defect's middle, with z along the normal. Moments are Hirshfeld's. A small v is a vacancy.", "notes": ["In HSE06 the level to the charge +2 lies well inside the valence band, and isn't listed.", "The charge -3 wasn't tried, and may be stable too.", "In HSE06 the charge +1 is stable over less than 0.15 eV, which is within the method's error."], "host_values": {"lattice_constants_Å": {"HSE06": [3.15], "r²SCAN+rVV10": [3.172], "rev-vdW-DF2": [3.17]}, "bonds_in_HSE06_Å": {"Mo–S": [2.39]}, "band_gap_eV": {"HSE06": 2.22, "screened hybrid": 2.75, "r²SCAN+rVV10": 1.77, "rev-vdW-DF2": 1.73, "r²SCAN+rVV10 with spin–orbit coupling": 1.73, "G₀W₀ from r²SCAN, on HSE06's structure": 2.49}, "valence_band_from_the_vacuum_eV": {"HSE06": -6.38, "screened hybrid": -6.66, "r²SCAN+rVV10": -6.16, "rev-vdW-DF2": -6.16, "r²SCAN+rVV10 with spin–orbit coupling": -6.12}, "static_screening_length_in_r²SCAN+rVV10_Å": 42.2, "formation_energy_eV_per_formula_unit": {"HSE06": -2.92, "r²SCAN+rVV10": -2.78, "rev-vdW-DF2": -2.68}}, "formation_energy_when_neutral_eV": {"from hcp Sc, bcc Mo and α-S": {"HSE06": 2.98, "r²SCAN+rVV10": 2.7, "rev-vdW-DF2": 2.82}, "on the two limits": "They are lower bounds, since a guest's own compounds with the host's elements may form first, which can raise them by several eV.", "Mo-rich, with Sc from hcp Sc": {"HSE06": 1.52, "r²SCAN+rVV10": 1.32, "rev-vdW-DF2": 1.49}, "S-rich, with Sc from hcp Sc": {"HSE06": 0.06, "r²SCAN+rVV10": -0.07, "rev-vdW-DF2": 0.15}}, "energy_to_part_it_into_its_two_neutral_defects_eV": {"HSE06": 0.63, "r²SCAN+rVV10": 0.58, "rev-vdW-DF2": 0.53}, "charge_with_the_Fermi_level_at_mid_gap": {"HSE06": "0 or -1", "screened hybrid": "0 or -1", "r²SCAN+rVV10": "0 or -1", "rev-vdW-DF2": "-1"}, "charges_stable_within_the_gap": {"HSE06": [1, 0, -1, -2], "screened hybrid": [1, 0, -1, -2]}, "charge_transition_levels": [{"transition": "(+1/0)", "from_the_vacuum_eV": {"HSE06": -6.25, "screened hybrid": -6.25, "r²SCAN+rVV10": -6.25, "rev-vdW-DF2": -6.28, "r²SCAN+rVV10 with spin–orbit coupling": -6.25}, "above_the_valence_band_eV": {"HSE06": 0.12, "screened hybrid": 0.41, "r²SCAN+rVV10": -0.09, "rev-vdW-DF2": -0.12, "r²SCAN+rVV10 with spin–orbit coupling": -0.12}, "below_the_conduction_band_eV": {"HSE06": 2.1, "screened hybrid": 2.34, "r²SCAN+rVV10": 1.86, "rev-vdW-DF2": 1.85, "r²SCAN+rVV10 with spin–orbit coupling": 1.85}}, {"transition": "(0/-1)", "from_the_vacuum_eV": {"HSE06": -5.34, "screened hybrid": -5.35, "r²SCAN+rVV10": -5.35, "rev-vdW-DF2": -5.44, "r²SCAN+rVV10 with spin–orbit coupling": -5.35}, "above_the_valence_band_eV": {"HSE06": 1.03, "screened hybrid": 1.3, "r²SCAN+rVV10": 0.81, "rev-vdW-DF2": 0.72, "r²SCAN+rVV10 with spin–orbit coupling": 0.77}, "below_the_conduction_band_eV": {"HSE06": 1.19, "screened hybrid": 1.45, "r²SCAN+rVV10": 0.96, "rev-vdW-DF2": 1.01, "r²SCAN+rVV10 with spin–orbit coupling": 0.95}}, {"transition": "(-1/-2)", "from_the_vacuum_eV": {"HSE06": -4.32, "screened hybrid": -4.34, "r²SCAN+rVV10": -4.28, "rev-vdW-DF2": -4.3, "r²SCAN+rVV10 with spin–orbit coupling": -4.28}, "above_the_valence_band_eV": {"HSE06": 2.05, "screened hybrid": 2.31, "r²SCAN+rVV10": 1.88, "rev-vdW-DF2": 1.86, "r²SCAN+rVV10 with spin–orbit coupling": 1.84}, "below_the_conduction_band_eV": {"HSE06": 0.17, "screened hybrid": 0.44, "r²SCAN+rVV10": -0.11, "rev-vdW-DF2": -0.13, "r²SCAN+rVV10 with spin–orbit coupling": -0.11}}], "agreement_of_the_methods": "HSE06, r²SCAN+rVV10 and rev-vdW-DF2 agree on the sign of the formation energy from the elements, and span 0.28 eV, or 9% of the largest. HSE06, screened hybrid, r²SCAN+rVV10 and rev-vdW-DF2 agree on its charge at mid-gap, though a level lies close to there. From the vacuum, the 4 functionals' (+1/0) levels span 0.03 eV, or 1% of HSE06's gap. From the vacuum, the 4 functionals' (0/-1) levels span 0.10 eV, or 5% of HSE06's gap. From the vacuum, the 4 functionals' (-1/-2) levels span 0.06 eV, or 3% of HSE06's gap.", "states": [{"charge": 1, "method": "HSE06", "net_spin_μB": 2, "structure": "One Sc lies 0.14 Å along the normal from a site of Mo, with 5 S at 2.45 (×3) and 2.50 (×2) Å and 6 Mo at 3.19 (×2), 3.22 (×2) and 3.32 (×2) Å. A site of S is empty, and around it Mo–Mo is 3.20 Å, against 3.15 Å in the perfect sheet. The two sites are 2.39 Å apart.", "largest_moments_μB": ["Mo 0.74", "Mo 0.74", "Mo -0.28", "Mo -0.28", "Mo 0.25", "Mo 0.25", "Sc 0.13"], "Bader_charges_e": ["Sc +1.73"], "one_electron_levels_in_the_gap_eV": {"HSE06": ["0.86: up, empty, 56% on Mo, 34% on S, 10% on Sc", "1.25: up, empty, 69% on Mo, 28% on S", "2.03: up, empty, 53% on Mo, 36% on S, 10% on Sc", "2.09: up, empty, 71% on Mo, 28% on S", "0.79: down, empty, 61% on Mo, 30% on S, 9% on Sc", "0.86: down, empty, 64% on Mo, 31% on S, 5% on Sc", "1.23: down, empty, 55% on Mo, 35% on S, 10% on Sc", "1.99: down, empty, 73% on Mo, 26% on S"], "r²SCAN+rVV10 with spin–orbit coupling": ["0.31: empty", "0.34: empty", "0.43: empty", "0.71: empty", "0.84: empty", "1.34: empty", "1.59: empty", "1.65: empty"]}, "charge_correction_eV": 0.75, "nearest_atoms": ["Sc 0.00 -0.93 -0.20", "S -1.65 -1.81 1.46", "S 1.65 -1.81 1.46", "S 0.00 1.08 -1.61", "S 1.72 -1.89 -1.66", "S -1.72 -1.89 -1.66", "Mo -1.60 1.97 -0.14", "Mo 1.60 1.97 -0.14", "S 3.07 0.94 1.45", "S -3.07 0.94 1.45", "S -1.55 3.66 1.50", "S 1.55 3.66 1.50", "Mo 1.64 -3.66 -0.05", "Mo -1.64 -3.66 -0.05", "Mo 3.22 -0.91 -0.07", "Mo -3.22 -0.91 -0.07"], "next_states_found": [{"higher_by_eV": {"HSE06": 0.03}, "net_spin_μB": 2, "structure": "One Sc lies 0.25 Å along the normal and 0.19 Å sideways from a site of Mo, with 5 S at 2.42 (×3) and 2.49 (×2) Å and 6 Mo at 3.06 (×2), 3.24 (×2) and 3.48 (×2) Å. A site of S is empty, and around it Mo–Mo is 3.25 Å, against 3.15 Å in the perfect sheet. The two sites are 2.38 Å apart."}, {"higher_by_eV": {"HSE06": 0.06}, "net_spin_μB": 0, "structure": "One Sc lies 0.08 Å along the normal and 0.08 Å sideways from a site of Mo, with 5 S at 2.46 (×2), 2.48 (×2) and 2.49 Å and 6 Mo at 3.17 (×2), 3.22 (×2) and 3.34 (×2) Å. A site of S is empty, and around it Mo–Mo is 3.20 Å, against 3.15 Å in the perfect sheet. The two sites are 2.39 Å apart. Its moments are opposed (a broken-symmetry state), so this isn't a true gap between multiplets."}]}, {"charge": 0, "method": "HSE06", "net_spin_μB": 1, "structure": "One Sc lies 0.11 Å along the normal and 0.12 Å sideways from a site of Mo, with 5 S at 2.41, 2.45 (×2) and 2.48 (×2) Å and 6 Mo at 3.14 (×2), 3.21 (×2) and 3.37 (×2) Å. A site of S is empty, and around it Mo–Mo is 3.26 Å, against 3.15 Å in the perfect sheet. The two sites are 2.39 Å apart.", "largest_moments_μB": ["Mo 0.30", "Mo 0.30", "Mo 0.26", "Mo 0.26", "Mo -0.16", "Mo -0.16", "Sc 0.05"], "Bader_charges_e": ["Sc +1.71"], "one_electron_levels_in_the_gap_eV": {"HSE06": ["0.08: up, filled, 65% on Mo, 31% on S", "0.23: up, filled, 66% on Mo, 30% on S, 5% on Sc", "1.06: up, empty, 51% on Mo, 39% on S, 10% on Sc", "1.53: up, empty, 70% on Mo, 26% on S", "0.14: down, filled, 67% on Mo, 30% on S", "0.19: down, filled, 64% on Mo, 30% on S, 5% on Sc", "0.96: down, empty, 60% on Mo, 32% on S, 8% on Sc", "1.29: down, empty, 54% on Mo, 37% on S, 9% on Sc", "1.99: down, empty, 71% on Mo, 27% on S"], "r²SCAN+rVV10 with spin–orbit coupling": ["0.05 (×2): filled", "0.17 (×2): filled", "0.48: empty", "0.60: empty", "0.78: empty", "1.06: empty", "1.40: empty"]}, "nearest_atoms": ["Sc 0.00 -0.97 -0.16", "S 0.00 1.05 -1.48", "S 1.66 -1.78 1.48", "S -1.66 -1.78 1.48", "S 1.72 -1.87 -1.66", "S -1.72 -1.87 -1.66", "Mo 1.63 1.98 -0.14", "Mo -1.63 1.98 -0.14", "S 3.09 0.98 1.46", "S -3.09 0.98 1.46", "S -1.56 3.68 1.49", "S 1.56 3.68 1.49", "Mo 1.67 -3.62 -0.04", "Mo -1.67 -3.62 -0.04", "Mo 3.21 -0.84 -0.08", "Mo -3.21 -0.84 -0.09"], "next_states_found": [{"higher_by_eV": {"HSE06": 0.08}, "net_spin_μB": 3, "structure": "One Sc lies 0.07 Å along the normal and 0.06 Å sideways from a site of Mo, with 5 S at 2.46 (×2) and 2.48 (×3) Å and 6 Mo at 3.15 (×2), 3.21 (×2) and 3.32 (×2) Å. A site of S is empty, and around it Mo–Mo is 3.18 Å, against 3.15 Å in the perfect sheet. The two sites are 2.39 Å apart."}]}, {"charge": -1, "method": "HSE06", "net_spin_μB": 0, "structure": "One Sc lies 0.15 Å along the normal and 0.17 Å sideways from a site of Mo, with 5 S at 2.41, 2.44 (×2) and 2.47 (×2) Å and 6 Mo at 3.08 (×2), 3.21 (×2) and 3.40 (×2) Å. A site of S is empty, and around it Mo–Mo is 3.21 Å, against 3.15 Å in the perfect sheet. The two sites are 2.39 Å apart.", "Bader_charges_e": ["Sc +1.70"], "one_electron_levels_in_the_gap_eV": {"HSE06": ["0.13: filled, 69% on Mo, 29% on S", "0.41 (×2): filled, 60% on Mo, 34% on S, 6% on Sc", "1.31: empty, 53% on Mo, 39% on S, 8% on Sc", "1.96: empty, 72% on Mo, 25% on S"], "r²SCAN+rVV10 with spin–orbit coupling": ["0.12 (×2): filled", "0.32 (×2): filled", "0.37 (×2): filled", "0.85 (×2): empty", "1.46 (×2): empty"]}, "charge_correction_eV": 0.75, "nearest_atoms": ["Sc 0.00 -0.99 -0.23", "S -1.65 -1.73 1.46", "S 1.65 -1.73 1.46", "S 0.00 1.06 -1.48", "S 1.73 -1.86 -1.71", "S -1.73 -1.86 -1.71", "Mo -1.60 2.00 -0.16", "Mo 1.60 2.00 -0.16", "Mo 1.63 -3.60 -0.05", "Mo -1.63 -3.60 -0.05", "S 3.08 1.00 1.44", "S -3.08 1.00 1.44", "S -1.54 3.70 1.49", "S 1.54 3.70 1.49", "Mo 3.21 -0.82 -0.11", "Mo -3.21 -0.82 -0.11"], "next_states_found": [{"higher_by_eV": {"HSE06": 0.06}, "net_spin_μB": 2, "structure": "One Sc lies on a site of Mo, with 5 S at 2.45 and 2.48 (×4) Å and 6 Mo at 3.19 (×2) and 3.22 (×4) Å. A site of S is empty, and around it Mo–Mo is 3.19 Å, against 3.15 Å in the perfect sheet. The two sites are 2.39 Å apart."}]}, {"charge": -2, "method": "HSE06", "net_spin_μB": 1, "structure": "One Sc lies 0.06 Å along the normal and 0.05 Å sideways from a site of Mo, with 5 S at 2.47 Å and 6 Mo at 3.16 (×2), 3.19 (×2) and 3.25 (×2) Å. A site of S is empty, and around it Mo–Mo is 3.12 Å, against 3.15 Å in the perfect sheet. The two sites are 2.39 Å apart.", "largest_moments_μB": ["Mo 0.18", "Mo 0.16", "S 0.15", "Sc 0.14", "Mo 0.12", "Mo 0.11"], "Bader_charges_e": ["Sc +1.69"], "one_electron_levels_in_the_gap_eV": {"HSE06": ["0.25: up, filled, 68% on Mo, 29% on S", "0.41: up, filled, 59% on Mo, 33% on S, 7% on Sc", "0.50: up, filled, 59% on Mo, 34% on S, 7% on Sc", "0.75: up, filled, 51% on Mo, 38% on S, 11% on Sc", "2.13: up, empty, 72% on Mo, 26% on S", "0.31: down, filled, 67% on Mo, 29% on S", "0.61: down, filled, 60% on Mo, 33% on S, 6% on Sc", "0.65: down, filled, 60% on Mo, 34% on S, 6% on Sc", "1.57: down, empty, 54% on Mo, 36% on S, 10% on Sc"], "r²SCAN+rVV10 with spin–orbit coupling": ["0.23: filled", "0.30: filled", "0.40: filled", "0.46: filled", "0.55: filled", "0.61: filled", "0.72: filled", "1.08: empty", "1.63: empty", "1.72: empty"]}, "charge_correction_eV": 3.06, "nearest_atoms": ["Sc 0.00 -0.93 -0.13", "S 1.64 -1.80 1.51", "S -1.64 -1.80 1.51", "S -1.68 -1.88 -1.66", "S 1.68 -1.88 -1.66", "S 0.00 1.01 -1.64", "Mo -1.56 1.92 -0.16", "Mo 1.56 1.92 -0.16", "S 3.05 0.95 1.45", "S -3.05 0.95 1.45", "S -1.52 3.63 1.47", "S 1.52 3.63 1.47", "Mo -1.61 -3.65 -0.03", "Mo 1.62 -3.65 -0.03", "Mo -3.19 -0.88 -0.07", "Mo 3.19 -0.88 -0.07"], "next_states_found": [{"higher_by_eV": {"HSE06": 0.32}, "net_spin_μB": 3, "structure": "One Sc lies on a site of Mo, with 5 S at 2.44 and 2.49 (×4) Å and 6 Mo at 3.20 (×2) and 3.23 (×4) Å. A site of S is empty, and around it Mo–Mo is 3.34 Å, against 3.15 Å in the perfect sheet. The two sites are 2.38 Å apart."}]}], "run_times": ["r²SCAN+rVV10 single point in our DFT code (48 atoms): 16 s on 4 vCPUs (AMD EPYC).", "r²SCAN+rVV10 rough relaxations of the search, up to eight in turn, in our DFT code, 21 runs (47 atoms): 52 to 1,545 s each on 4 vCPUs (AMD EPYC 9755).", "relaxations with a learned potential, and not DFT (47 atoms): 3 s on one shared H100.", "r²SCAN+rVV10 single point in our DFT code, 7 runs (107 to 108 atoms): 25 to 172 s each on 16 vCPUs (AMD EPYC, AMD EPYC 9755).", "r²SCAN+rVV10 relaxation in our DFT code, 13 runs (107 atoms): 64 to 177 s each on 16 vCPUs (AMD EPYC 9755).", "HSE06 single point in our DFT code (108 atoms): 13 s on one H200.", "HSE06 relaxation in our DFT code, 14 runs (107 atoms): 14 to 36 s each on one H100.", "HSE06 search for a lower electronic state in our DFT code, 5 runs (107 atoms): 30 to 163 s each on one H100.", "r²SCAN+rVV10 search for a lower electronic state in our DFT code, 5 runs (107 atoms): 302 to 450 s each on 16 vCPUs (AMD EPYC 9755, Intel Xeon 6975P-C).", "screened hybrid single point in our DFT code (108 atoms): 22 s on one H200.", "screened hybrid single point with a search for a lower electronic state in our DFT code, 5 runs (107 atoms): 31 to 100 s each on one H100.", "rev-vdW-DF2 single point in our DFT code (108 atoms): 21 s on 16 vCPUs (AMD EPYC).", "rev-vdW-DF2 relaxation with a search for a lower electronic state in our DFT code, 5 runs (107 atoms): 84 to 237 s each on 16 vCPUs (AMD EPYC 9755).", "r²SCAN+rVV10 spin–orbit single point in our DFT code (108 atoms): 10 s on one H200.", "r²SCAN+rVV10 spin–orbit single point with a search for a lower electronic state in our DFT code, 5 runs (107 atoms): 17 to 62 s each on one H100."]}